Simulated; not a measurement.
{"fragment": "CH2CHCHCH2O", "formula": "C4H6O", "face": "Rh(111)", "about": "Part of a network of reactions for the thermal atomic layer deposition of Rh on itself. The slab was cut from the crystal at rev-vdW-DF2's lattice (a = 3.811 Å), and is 6.6 Å thick, with its lowest 50% of atoms held. In rev-vdW-DF2's tests of this slab with Cl, CO and an adatom, a finer k-mesh than the energies' moved an energy of adsorption by up to 0.01 eV (0.6%), a wider cell (where the site was the same) by 0.04 eV (2.1%), and more held layers by 0.06 eV (3.0%), where the percentages are of those energies' mean size. The clean slab has no moment in rev-vdW-DF2, but r²SCAN+rVV10 has a magnetic state that is 3 meV an atom lower, which isn't used.", "method": "Plane-wave PAW DFT. rev-vdW-DF2 made the structures and vibrations, from starts that learned potentials proposed, and r²SCAN+rVV10, optB88-vdW and RPBE are single points on those structures. optB88-vdW is close kin to rev-vdW-DF2, so their agreement shows little, and RPBE has no dispersion, so it binds large fragments too weakly. A star marks what is adsorbed. Each fragment is alone in its cell on a clean face, where a film that grows is crowded and rough. Energies are electronic, with no zero-point energy unless they say so. The slab is Rh64, with its lowest 32 atoms held, in a cell of 1.01 nm² by 22.5 Å, with a dipole correction. Its k-mesh is 2×2 shifted for structures and 3×3 shifted for energies, which are extrapolated from a Gaussian smearing of 0.2 eV. Each energy had a search for lower electronic states. rev-vdW-DF2's also tested for a magnet, and the other methods have spin only where it found one. Free molecules and solids were relaxed in rev-vdW-DF2 too, in cells and meshes of their own, and each method has one cutoff for them and the slab. Atoms count as bonded within 1.22 times the sum of their covalent radii plus 0.1 Å, and hollows of different stacking aren't told apart. Wavenumbers are with the slab held still, so by the reduced mass the stretch of a bond to one of its atoms is too low, by up to about half where that atom is much the lighter.", "search": "The learned potential PET-MAD relaxed 112 starts, which were made by docking it at random sites. It then tried 96 changes to the lowest. Another learned potential relaxed 144 more starts. DFT relaxed 5 of the proposed structures.", "known_errors": ["Against 9 binding energies of H, O and small molecules on Ru, Rh and Ir, derived from measurements, the mean absolute error was 0.33 eV (29% of the mean size) in rev-vdW-DF2, 0.49 (43%) in r²SCAN+rVV10, 0.33 (29%) in optB88-vdW and 0.29 (25%) in RPBE. In rev-vdW-DF2, all of them were too strong. RPBE's error is mostly that of NH₃ and two alkanes, which it binds too weakly or not at all. In rev-vdW-DF2, 7 differences between them of over 0.2 eV (0.61 on average) were 25% off, and 100% had the right sign. So rev-vdW-DF2 missed our pass mark (0.2 eV and 25%, with differences under 50% off and 85% right in sign). Trends between faces are barely tested. No measured case had a halogen, a precursor or a large ligand, or was on Mo or a compound.", "A random 75 early fragments were searched again, about three times as hard and from another seed. In rev-vdW-DF2 that found a state over 0.1 eV lower (3% of a mean formation energy) in 6 of them, by at most 0.8 eV. The larger ones among them had had about 50 to 65 starts on PET-MAD, where later ones have 112."], "first_starts_that_became_something_else_on_PET-MAD": {"CH2CHCHCHO* + H*": 30, "cyclo[CH(CHCH2)CH2O]*": 1}, "formation_energy_eV": {"reaction": "4 CH4(g) + H2O(g) → CH2CHCHCH2O* + 6 H2(g)", "rev-vdW-DF2": 3.26, "r²SCAN+rVV10": 3.45, "optB88-vdW": 3.22, "RPBE": 5.31, "range": "2.09 eV, 55% of their mean size (0.23 eV without RPBE)", "signs": "agree"}, "in_rev-vdW-DF2": {"bonded": "C to 1 Rh (×3); O to 2 Rh", "bonds_to_the_slab_Å": {"C1–Rh(s)": [2.11], "C4–Rh(s)": [2.33], "C6–Rh(s)": [2.14], "O11–Rh(s)": [2.1, 2.11]}, "own_bonds_Å": {"C1–C4": 1.45, "C4–C6": 1.43, "C6–C8": 1.52, "C8–O11": 1.44}, "bader_charge_e": -0.52, "bader_charges_e": {"C1": -0.09, "C4": -0.09, "C6": -0.08, "C8": 0.48, "O11": -0.93}, "work_function_eV": {"clean": 5.43, "with_it": 4.59}, "d_band_centre_of_the_bonded_atoms_when_clean_eV": -1.77, "largest_move_of_a_slab_atom_Å": 0.13, "wavenumbers_cm-1": "87 105 116 281 283 292 327 379 432 474 599 672 822 843 902 919 944 971 1034 1131 1174 1222 1253 1306 1393 1421 1433 2888 2906 2955 2970 3009 3047", "poses_and_their_eV_above_it_on_the_structures_mesh": [["C to 1 Rh (×3); O to 2 Rh", 0.0], ["C to 1 Rh (×3); O to 2 Rh", 0.07], ["C to 1 Rh (×3); O to 1 Rh", 0.12], ["C to 2 Rh; H to 1 Rh; C to 1 Rh (×2); O to 1 Rh", 0.38]], "structure_Å": "C1 0.00 0.00 2.17; H2 0.90 0.52 2.52; H3 -0.92 0.40 2.61; C4 0.09 -1.45 2.13; H5 -0.86 -2.00 2.25; C6 1.28 -2.22 2.26; H7 2.18 -1.67 2.57; C8 1.21 -3.67 2.71; H9 2.10 -3.91 3.31; H10 0.31 -3.84 3.33; O11 1.16 -4.63 1.64; Rh(s) -0.20 0.34 0.09; Rh(s) 1.15 -1.99 0.13; Rh(s) -0.19 -4.36 0.04; Rh(s) 2.50 -4.34 0.05"}, "run_times": ["a search for a fragment's poses with the learned potential PET-MAD (75 atoms): 972 s on 16 vCPUs (Intel Xeon).", "relaxations with a learned potential, and not DFT (75 atoms): 28 s on one shared H100.", "rev-vdW-DF2 relaxation of a slab, 6 runs (64 to 75 atoms): 27 to 233 s each on 16 vCPUs (AMD EPYC, Intel Xeon).", "rev-vdW-DF2 single point on a slab, with a search for lower electronic states, 3 runs (64 to 75 atoms): 21 to 603 s each on 16 vCPUs (AMD EPYC, Intel Xeon).", "r²SCAN+rVV10 single point on a slab, with a search for lower electronic states, 2 runs (64 to 75 atoms): 103 to 139 s each on 16 vCPUs (AMD EPYC).", "optB88-vdW single point on a slab, with a search for lower electronic states, 2 runs (64 to 75 atoms): 43 to 657 s each on 16 vCPUs (AMD EPYC, Intel Xeon).", "RPBE single point on a slab, with a search for lower electronic states, 2 runs (64 to 75 atoms): 26 to 55 s each on 16 vCPUs (AMD EPYC).", "rev-vdW-DF2 force constants of an adsorbate by finite differences in the DFT code, 2 runs (75 atoms): 443 to 542 s each on 16 vCPUs (AMD EPYC)."]}